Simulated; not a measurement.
{"formula": "FeTiAsO6", "space_group": "P-31c", "property": "magnetocrystalline anisotropy and orbital moments", "method": {"name": "r²SCAN with spin–orbit coupling, in the projected form, by second variation, without the spins' canting", "program": "dft", "known_error": "On insulators with first-row d³ or high-spin d⁵ ions in our tests, it missed the measured anisotropy by up to 0.35 meV per magnetic atom. On eight of those in the DFT code, second variation missed by up to 0.13 meV, which was half of that crystal's measured value, and gave the wrong sign for one with a tiny anisotropy. r²SCAN has no unique form for spins that can tilt. On 60 random magnets with small cells, in the DFT code but with older PAW data and coarser k-meshes, the spin–orbit part in its multicollinear form, which we trust less, differed from the projected form's by a median of 21%, and had the other sign for 6."}, "notes": ["In the calculated order, spins are opposed in all of the Fe–Fe pairs at 4.35 Å and in none at 4.90 Å. The real crystal's pattern can be another.", "The anisotropy is for 0 K, and includes the dipolar energy. We haven't tested the orbital moments against measurements.", "The remaining notes are on the crystal's structure and ground state.", "In our tests on oxides, the gap in r²SCAN with a U missed measured ones by 0.5 eV on average, and was about as often too wide as too narrow.", "r²SCAN+U can choose the wrong magnetic order, or give one to a crystal that really has none."], "caution": "Some of these results are doubtful; see the notes after them.", "structure": {"cell": {"a": 4.897, "c": 8.7}, "sites": [["Fe", "2b", 0, 0, 0], ["Ti", "2c", "1/3", "2/3", 0.25], ["As", "2d", "2/3", "1/3", 0.25], ["O", "12i", 0.0187, 0.3586, 0.633]], "relaxed_in": "r²SCAN+U (U = 2.5 eV on Fe and 1.4 eV on Ti)", "starting_structure": "a calculated one from the Alexandria database"}, "values": {"anisotropy_constant_MJ_per_m3": -0.31, "anisotropy_energy_meV_per_magnetic_atom": -0.17, "easy_plane_at_right_angles_to": "c", "direction_is_clear_of_the_known_error": false, "orbital_moments_μB": {"spins along c": {"Fe": 0.015}, "spins along [1 −1 0]": {"Fe": 0.017}}}, "ground_state": {"method": "r²SCAN+U", "program": "dft", "energy_above_hull_meV_per_atom": 70, "magnetic_order": "antiferromagnetic"}, "notes_on_the_results": {"notes": ["Spin–orbit coupling is added to the collinear state by second variation. In r²SCAN the spin moments within atomic spheres are Fe ±4.00, O ±0.08 μB. This calculation leaves out the U, so its moments and gap differ from the ground state's. Without spin–orbit coupling, and on a rough k-mesh, the gap is about 1.8 eV.", "The spins come out lying in the plane at right angles to c. Along c they cost 0.172 meV per magnetic atom more, so K = −0.305 MJ/m³. In our tests on insulators semilocal functionals have missed by as much as this K, so which direction is easiest is in some doubt.", "In meV per magnetic atom, the energy along [1 −1 0] less that along c is made of −0.080 from spin–orbit coupling in second variation and −0.093 from the dipolar fields between the atoms (without a sample's shape). Half the change in each element's spin–orbit energy is Fe −0.064, Ti +0.002, As +0.000, O −0.017. That splits what two elements cause together equally between them, and would add up to the first part if second order were exact.", "Orbital moments are means over a site's atoms, projected on orthogonalised (Löwdin) atomic orbitals, in second variation, and positive where parallel to the atom's spin.", "The dipolar part is summed over the spin density of the run without spin–orbit coupling. It leaves out each atom's field on itself, taking an atom to be all the points that lie nearest to it. With touching spheres as the atoms, it would be −0.092 meV per magnetic atom, in place of −0.093.", "In its projected form, r²SCAN sees the spin density only along the direction that is being tested, so a tilt of the spins away from that direction has no exchange field. Symmetry lets the spins cant when they lie along some of these directions. The projected form leaves out the energy of that canting, which can exceed the whole anisotropy, and reverse its sign. Second variation in the multicollinear form, which includes canting but can also give an ion a false anisotropy, above all one of spin ½, would make the whole energy along [1 −1 0] less that along c −0.206 meV per magnetic atom, in place of −0.172.", "The finest k-mesh has 600 points, with a smearing of 0.05 eV. The directions are compared by their free energies at that smearing. The PAW data and the cutoff, of 594 eV, are the defaults of the DFT code."]}, "run_times": {"this_property": ["r²SCAN single point (18 atoms, 75 k-points, spin-polarised): 15 s on 4 vCPUs (Intel Xeon).", "NumPy and SciPy, dipolar sum over the spin density: 12 s on 4 vCPUs (Intel Xeon).", "r²SCAN single point with force-theorem magnetic anisotropy, continued from the converged state, 2 runs (18 atoms, 75 k-points, 600-point k-mesh for the non-self-consistent bands, spin-polarised): 2.2 to 3.6 min each on 4 vCPUs (Intel Xeon).", "Together these used 25 vCPU-minutes."]}}